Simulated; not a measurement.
{"subject": "Diffusion of one Ti adatom at a close-packed step of V(110)", "series": ["Adatoms at a close-packed step of V(110), in which the adatom changes", "Ti adatoms at a close-packed step of metals' bcc (110) faces, in which the substrate's metal changes"], "substrate": "The cell has V₈₀ and one adatom, in 10.25 × 11.07 Å at 90°, and is 24.1 Å high. It was cut from the bcc crystal (a = 2.959 Å in PBEsol), with close-packed rows along x, and its lowest 40 atoms are held. The slab is the vicinal (5 4 1) face, whose straight steps have no kinks and lie only four or five rows apart. In PBEsol the slab's moments of over 0.3 μB are all parallel. The clean slab was relaxed in each semilocal method, also from one random shake, which found nothing lower by over 0.02 eV. No other reconstruction was tried, whatever the real face does.", "method": {"PBEsol": "Plane-wave PAW in the DFT code, with a cutoff of 420 eV (the middle of a smooth one), 3 × 3 k-points centred on Γ, Gaussian smearing of 0.15 eV extrapolated to zero, and a dipole correction. Spin is collinear, with a free moment. Each site and saddle is converged to 0.03 eV/Å on DFT's own forces, and each saddle's DFT curvature along its path is negative or nearly zero, unless a doubt says otherwise. Forces had an SCF tolerance of 1e-6 eV an atom, which is looser than the default. Each energy had the default, and the program's search for lower electronic states. In a magnetic slab that search keeps the order of the slab's moments.", "r²SCAN+rVV10": "Converged in the same way at its own lattice constant (+0.6%), with a cutoff of 450 eV. PBEsol's points didn't give its barriers, so it had a search of its own, from those paths.", "RPBE": "Converged in the same way at its own lattice constant (+2.1%), with a cutoff of 420 eV. Its points began at PBEsol's, and it had no search of its own for other sites or paths.", "search": "The learned potential PET-OMat-S v1.0.0 and then PET-OMAD-S v1.0.0, corrected to this case's 61 PBEsol points, proposed the structures. From 21 unlike places it found 7 sites and traced 6 paths between sites, and 3 exchanges with one surface atom, of which DFT followed the lowest if it came within about 0.6 eV of the hops. Every energy here is DFT's, but which sites a saddle joins, and the stability of each point in other directions, rest on that corrected potential.", "left_out": "The energies have no zero-point or thermal part, and no spin–orbit coupling. The cell is neutral, and the surface has no defects but those named."}, "known_errors": ["Against 5 measured barriers along steps, r²SCAN+rVV10's median error is 35% (0.27 eV), and against 10 measured Ehrlich–Schwoebel barriers it is 0.15 eV (120% of their mean size), with 0.68 eV the worst. PBEsol's are 39% and 136%, and RPBE's 30% and 98%. Always guessing the median measured value would err by 18% and 0.05 eV (44%), so both miss our marks. It was noticed afterwards that one measured descent probably counts from a trap at the step's brink. Counted so, r²SCAN+rVV10's median error falls to 0.10 eV (85%), which still misses. Real steps have kinks, at which descent can be easier. On flat faces, mostly of metals, r²SCAN+rVV10's barriers have a median error of 26% against 87 measurements, which misses our mark of 20%.", "Against 26 measured adsorption energies of metal atoms, nearly all on metals, r²SCAN+rVV10's median error is 26% (0.53 eV; always guessing the measured median gives 15%), and it binds too strongly in 21. That misses our mark of 10%.", "A harder search from other starts, begun on another potential, was made for 7 random cases of this sort (1 slower one had not ended, and may do worse). It changed none of 27 barriers by over 0.03 eV, and 1 more had a value in only one of the searches. Rearranged structures are only met by chance, and it met one over 0.1 eV below the usual search's lowest in none of those cases.", "In 4 random cases at steps, one more layer with a finer k-mesh and more vacuum changed barriers by a mean of 0.02 eV (4% of their mean size) and at most 0.05 eV, and adsorption energies by a mean of 0.01 eV (1% or less of their mean size) and at most 0.01 eV. It changed one case's Ehrlich–Schwoebel barriers by more, from +0.09 to -0.06 eV by a hop, and from -0.07 to -0.16 by exchange. Wider terraces weren't tried. "], "meanings": "An adsorption energy is from the clean slab and the free atom, and is negative where the atom binds. The terrace's hop runs along the step, between the first and second rows behind the edge's own. A barrier for descending counts from the lowest site at the brink, or from the terrace's if the brink has none. An Ehrlich–Schwoebel barrier is the descent's saddle less that of the terrace's hop. In an exchange the adatom takes the place of an atom of the edge, and pushes it out to the step's foot. Exchange on the terrace and along the foot isn't covered, though on some (100) faces it is the terrace's easier move. Here the descents count from the brink in PBEsol and RPBE, but from the terrace in r²SCAN+rVV10, so those barriers aren't like for like.", "doubts": ["Some of these results are doubtful; see the notes after them."], "energies_eV": {"barrier for hopping on the terrace": {"PBEsol": 0.141, "r²SCAN+rVV10": 0.06, "RPBE": 0.089}, "barrier for hopping along the step's foot": {"PBEsol": 0.194, "r²SCAN+rVV10": 0.285, "RPBE": 0.198}, "barrier for descending by a hop": {"PBEsol": 1.151, "r²SCAN+rVV10": 1.607, "RPBE": 1.122}, "Ehrlich–Schwoebel barrier, by a hop": {"r²SCAN+rVV10": 1.547, "RPBE": 1.203}, "barrier for descending by exchange": {"PBEsol": 0.374, "r²SCAN+rVV10": 0.783, "RPBE": 0.341}, "Ehrlich–Schwoebel barrier, by exchange": {"r²SCAN+rVV10": 0.723, "RPBE": 0.422}, "energy at the step's foot, from the terrace": {"r²SCAN+rVV10": -0.531, "RPBE": -0.706}, "adsorption energy at the step's foot": {"PBEsol": -6.145, "r²SCAN+rVV10": -5.03, "RPBE": -5.06}}, "agreement_between_methods": ["The barrier for hopping along the step's foot spans 0.091 eV among these 3 methods, or 40% of their mean size.", "The adsorption energy at the step's foot spans 1.115 eV among these 3 methods, or 21% of their mean size.", "Of descent by a hop and descent by exchange, descent by exchange is lower in PBEsol, r²SCAN+rVV10 and RPBE.", "They agree on the sign of each energy that more than one of them gives."], "rates_per_second": {"about": "At 25, 100, 250 and 400 °C, for crossing one copy of that saddle from the site that its barrier counts from, by transition-state theory with no tunnelling or recrossing. Every method takes PBEsol's prefactors, which treat the adatom alone, on a held slab, as a quantum harmonic oscillator. The prefactors haven't been checked against measurements, and an error of 0.1 eV in a barrier changes a rate 49-fold at 25 °C and 5.6-fold at 400 °C.", "hopping on the terrace": {"prefactor": "3.8e12, 3.8e12, 3.7e12, 3.7e12 (from vibrations of 2.4, 2.6 and 7.4 THz at the site, and 2.0 and 6.3 THz across the saddle)", "note": "The barrier is under 3 kT from 25 °C in r²SCAN+rVV10, and from 100 °C in RPBE, and from 400 °C in PBEsol. The motion is then no longer by separate hops, and the rate is only a scale.", "PBEsol": "1.6e10, 4.7e10, 1.6e11, 3.3e11", "r²SCAN+rVV10": "3.7e11, 5.8e11, 9.9e11, 1.3e12", "RPBE": "1.2e11, 2.4e11, 5.2e11, 8.0e11", "fastest_over_slowest": "23, 12, 6, 4"}, "hopping along the step's foot": {"prefactor": "2.6e12, 2.6e12, 2.5e12, 2.5e12 (from vibrations of 2.7, 3.5 and 6.7 THz at the site, and 4.2 and 6.0 THz across the saddle)", "PBEsol": "1.3e9, 6.1e9, 3.4e10, 9.0e10", "r²SCAN+rVV10": "3.9e7, 3.6e8, 4.6e9, 1.9e10", "RPBE": "1.2e9, 5.4e9, 3.2e10, 8.4e10", "fastest_over_slowest": "35, 17, 7.5, 4.8"}, "descending by a hop": {"prefactor": "3.3e12, 3.3e12, 3.3e12, 3.3e12 (from vibrations of 2.5, 2.7 and 7.4 THz at the site, and 1.9 and 8.1 THz across the saddle)", "PBEsol": "1.2e-7, 9.4e-4, 2.7e1, 8.0e3", "r²SCAN+rVV10": "2.3e-15, 6.5e-10, 1.1e-3, 3.1e0", "RPBE": "3.6e-7, 2.3e-3, 5.1e1, 1.3e4", "fastest_over_slowest": "1.6e8, 3.6e6, 4.7e4, 4.3e3"}, "descending by exchange": {"prefactor": "3.8e12, 3.8e12, 3.7e12, 3.7e12 (assumed to be that for hopping on the terrace, so these rates may be tenfold off or more)", "PBEsol": "1.8e6, 3.3e7, 9.3e8, 5.9e9", "r²SCAN+rVV10": "2.2e-1, 1.0e2, 1.1e5, 5.1e6", "RPBE": "6.5e6, 9.3e7, 1.9e9, 1.0e10", "fastest_over_slowest": "3.0e7, 9.3e5, 1.8e4, 2.0e3"}}, "sites_and_saddles_in_PBEsol": {"terrace site": {"nearest_neighbours_A": "1 V at 2.09", "distance_beyond_the_edge's_row_A": -4.17, "height_over_the_edge's_row_A": 1.91, "most_displaced_atom_of_the_slab": "V, by 0.18 Å", "adatom's_Bader_charge_e": 0.34, "adatom's_Hirshfeld_moment_muB_along_the_top_layer's": 0.02, "change_in_the_work_function_eV": -0.45, "atoms_around_the_adatom_A": "Ti 0.00 0.00 0.00; V 0.54 0.30 -1.99; V -1.16 -2.02 -1.43; V -2.06 0.31 -1.85; V 1.36 -2.11 -1.40; V -0.37 2.67 -2.17; V 3.12 0.21 -1.78; V -0.37 -1.29 -3.65; V 2.27 2.64 -2.16"}, "saddle on the terrace": {"energy_over_the_terrace_site_eV": 0.141, "nearest_neighbours_A": "1 V at 2.33, 1 V at 2.36", "distance_beyond_the_edge's_row_A": -3.65, "height_over_the_edge's_row_A": 1.95, "most_displaced_atom_of_the_slab": "V, by 0.25 Å", "adatom's_Bader_charge_e": 0.36, "adatom's_Hirshfeld_moment_muB_along_the_top_layer's": 0.76, "change_in_the_work_function_eV": -0.49, "adatom's_rough_share_of_the_motion_along_the_path": 0.93, "atoms_around_the_adatom_A": "Ti 0.00 0.00 0.00; V -0.62 0.84 -2.09; V 0.29 -1.68 -1.62; V 1.94 0.68 -1.94; V -2.24 -1.50 -1.50; V 2.82 -1.62 -1.53; V -3.15 0.78 -1.96; V 1.15 -0.78 -3.75; V 1.16 3.10 -2.30; V -1.46 -0.77 -3.75; V -1.43 -3.72 -1.18"}, "site at the brink": {"energy_over_the_terrace_site_eV": 0.114, "nearest_neighbours_A": "1 V at 2.08", "distance_beyond_the_edge's_row_A": -1.73, "height_over_the_edge's_row_A": 1.83, "most_displaced_atom_of_the_slab": "V, by 0.30 Å", "adatom's_Bader_charge_e": 0.36, "adatom's_Hirshfeld_moment_muB_along_the_top_layer's": 0.0, "change_in_the_work_function_eV": -0.42, "atoms_around_the_adatom_A": "Ti 0.00 0.00 0.00; V 0.56 0.34 -1.97; V -1.00 -2.02 -1.45; V -2.05 0.37 -1.81; V 1.40 -2.04 -1.40; V -0.40 2.74 -2.19; V 3.10 0.23 -1.74; V -0.31 -1.29 -3.61; V 2.24 2.69 -2.19"}, "saddle of the descent by a hop": {"energy_over_the_terrace_site_eV": 1.265, "nearest_neighbours_A": "1 V at 1.95", "distance_beyond_the_edge's_row_A": 0.56, "height_over_the_edge's_row_A": 1.61, "most_displaced_atom_of_the_slab": "V, by 0.30 Å", "adatom's_Bader_charge_e": 0.37, "adatom's_Hirshfeld_moment_muB_along_the_top_layer's": -0.03, "change_in_the_work_function_eV": -0.46, "adatom's_rough_share_of_the_motion_along_the_path": 0.85, "atoms_around_the_adatom_A": "Ti 0.00 0.00 0.00; V 0.32 0.47 -1.87; V -2.28 0.30 -1.73; V 2.82 0.27 -1.60; V -0.71 2.73 -1.96; V -0.61 -1.45 -3.25; V 2.01 2.63 -1.96; V 2.01 -1.38 -3.26; V 1.18 1.06 -3.84; V -1.48 1.04 -3.76"}, "saddle of the descent by exchange": {"energy_over_the_terrace_site_eV": 0.488, "nearest_neighbours_A": "1 V at 2.33, 1 V at 2.43, 1 V at 2.54, 1 V at 2.68", "distance_beyond_the_edge's_row_A": -0.81, "height_over_the_edge's_row_A": 1.35, "most_displaced_atom_of_the_slab": "V, by 0.94 Å, with its neighbours 1 V at 2.07, 1 Ti at 2.33 Å", "adatom's_Bader_charge_e": 0.32, "adatom's_Hirshfeld_moment_muB_along_the_top_layer's": -0.01, "change_in_the_work_function_eV": -0.32, "adatom's_rough_share_of_the_motion_along_the_path": 0.3, "atoms_around_the_adatom_A": "Ti 0.00 0.00 0.00; V -0.39 -1.99 -1.15; V -1.18 1.42 -1.58; V 1.49 1.37 -1.53; V 2.19 -1.06 -1.12; V -2.76 -0.84 -1.13; V 0.57 -0.30 -3.07; V -1.98 -0.28 -3.22; V 1.51 -2.70 -2.78; V -1.15 -2.75 -2.92"}, "site at the step's foot": {"nearest_neighbours_A": "1 V at 2.38, 1 V at 2.55, 1 V at 2.61, 1 V at 2.62", "distance_beyond_the_edge's_row_A": 2.5, "height_over_the_edge's_row_A": 0.02, "most_displaced_atom_of_the_slab": "V, by 0.15 Å", "adatom's_Bader_charge_e": 0.4, "adatom's_Hirshfeld_moment_muB_along_the_top_layer's": -0.02, "change_in_the_work_function_eV": -0.19, "atoms_around_the_adatom_A": "Ti 0.00 0.00 0.00; V -0.43 -1.58 -1.73; V 1.19 0.85 -2.09; V -0.46 2.54 -0.44; V -1.39 0.83 -2.06; V 2.14 -1.52 -1.62; V 1.97 2.37 -0.46; V -2.99 -1.50 -1.60; V -3.01 2.33 -0.54; V 0.39 -0.69 -3.90; V 0.42 -3.92 -1.20; V 0.34 3.25 -2.56"}, "saddle along the step's foot": {"energy_over_the_terrace_site_eV": -0.663, "nearest_neighbours_A": "1 V at 2.33, 1 V at 2.63, 1 V at 2.69, 1 V at 2.73", "distance_beyond_the_edge's_row_A": 2.47, "height_over_the_edge's_row_A": 0.0, "most_displaced_atom_of_the_slab": "V, by 0.20 Å", "adatom's_Bader_charge_e": 0.42, "adatom's_Hirshfeld_moment_muB_along_the_top_layer's": -0.09, "change_in_the_work_function_eV": -0.16, "adatom's_rough_share_of_the_motion_along_the_path": 0.84, "atoms_around_the_adatom_A": "Ti 0.00 0.00 0.00; V 0.27 0.85 -2.15; V 1.19 -1.61 -1.70; V -1.42 -1.57 -1.67; V 0.96 2.52 -0.39; V -1.33 2.45 -0.39; V -2.29 0.80 -1.99; V 2.74 0.82 -1.94; V -0.61 -0.74 -3.88; V -0.60 -3.86 -1.20; V -0.63 3.24 -2.56"}}, "clean_surface": {"work_function_eV": {"PBEsol": 4.48, "r²SCAN+rVV10": 4.45, "RPBE": 4.24}, "largest_Hirshfeld_moment_of_an_atom_muB": {"PBEsol": 0.64, "r²SCAN+rVV10": 2.31, "RPBE": 1.67}}, "free_atom": {"moment_muB": {"PBEsol": 4.0, "r²SCAN+rVV10": 4.0, "RPBE": 3.7}, "note": "Each is that method's lowest state, while the real atom has 2 unpaired electrons (by ASE's table)."}, "notes_on_the_results": {"doubts": ["For the saddle on the terrace and saddle along the step's foot, the program warned in r²SCAN+rVV10 that a lower magnetic order may exist.", "For the clean slab, the program warned in RPBE of saddle point."]}, "run_times": ["r²SCAN+rVV10 relaxation of a bulk metal in the DFT code (1 atoms): 10 s on 8 vCPUs (AMD EPYC).", "r²SCAN+rVV10 relaxation of a clean slab (80 atoms): 12,886 s on 16 vCPUs (AMD EPYC).", "PBEsol relaxation of a bulk metal in the DFT code (1 atoms): 11 s on 8 vCPUs (AMD EPYC).", "PBEsol relaxation of a clean slab, 2 runs (80 atoms): 578 to 2,533 s each on 16 vCPUs (Intel Xeon).", "search for sites and paths on the learned potential PET-OMat-S v1.0.0 (81 atoms): 259 s on 8 vCPUs (Intel Xeon).", "PBEsol single points that steer the search in the DFT code, 15 runs (81 atoms): 20 to 64 s each on one H100.", "search for sites and paths on the learned potential PET-OMAD-S v1.0.0, corrected to the DFT points so far, 9 runs (81 atoms): 254 to 1,939 s each on 8 vCPUs (AMD EPYC, Intel Xeon).", "PBEsol points that settle a minimum, and its search for lower states, in the DFT code, 4 runs (81 atoms): 54 to 125 s each on one H100.", "PBEsol points that settle a saddle, and its search for lower states, in the DFT code, 5 runs (81 atoms): 57 to 105 s each on one H100.", "PBEsol single point of a clean slab, with the search for lower states, in the DFT code (80 atoms): 1,131 s on 16 vCPUs (Intel Xeon 6975P-C).", "PBEsol states of a free atom in the DFT code (1 atoms): 24 s on 8 vCPUs (AMD EPYC).", "PBEsol single points for the adatom's vibrations in the DFT code, 6 runs (81 atoms): 41 to 50 s each on one H100.", "r²SCAN+rVV10 single point of a clean slab, with the search for lower states, in the DFT code (80 atoms): 1,281 s on 16 vCPUs (AMD EPYC 9755).", "r²SCAN+rVV10 states of a free atom in the DFT code (1 atoms): 146 s on 8 vCPUs (AMD EPYC).", "r²SCAN+rVV10 points that settle a minimum, and its search for lower states, in the DFT code, 6 runs (81 atoms): 67 to 147 s each on one H100.", "r²SCAN+rVV10 points that settle a saddle, and its search for lower states, in the DFT code, 11 runs (81 atoms): 88 to 653 s each on one H100.", "r²SCAN+rVV10 single points that steer the search in the DFT code, 13 runs (81 atoms): 51 to 102 s each on one H100.", "search for sites and paths on the learned potential PET-OMAD-S v1.0.0, corrected to the DFT points so far (81 atoms): 869 s on 16 vCPUs (AMD EPYC).", "RPBE relaxation of a bulk metal in the DFT code (1 atoms): 10 s on 8 vCPUs (AMD EPYC).", "RPBE relaxation of a clean slab, 2 runs (80 atoms): 607 to 1,824 s each on 16 vCPUs (AMD EPYC 9755, Intel Xeon 6975P-C).", "RPBE single point of a clean slab, with the search for lower states, in the DFT code (80 atoms): 1,165 s on 16 vCPUs (Intel Xeon 6975P-C).", "RPBE states of a free atom in the DFT code (1 atoms): 65 s on 8 vCPUs (AMD EPYC).", "RPBE points that settle a minimum, and its search for lower states, in the DFT code, 3 runs (81 atoms): 74 to 175 s each on one H100.", "RPBE points that settle a saddle, and its search for lower states, in the DFT code, 5 runs (81 atoms): 101 to 166 s each on one H100."]}